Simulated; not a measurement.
{"formula": "V4O7F5", "space_group": "P1", "property": "band gap", "method": {"name": "HSE06, without phonons or spin–orbit coupling", "program": "dft", "known_error": "In our tests on seven magnetic oxides of Ti or V, HSE06's gap was 0.9 to 2.2 eV wider than the measured one."}, "notes": ["Whether the gap is direct is judged in the zone of the magnetic cell, which is twice as large as the crystal's primitive cell and folds its bands.", "Excitations within a partly filled d shell can absorb light far below this gap.", "The remaining notes are on the crystal's structure and ground state.", "r²SCAN+U can choose the wrong magnetic order, or give one to a crystal that really has none.", "A U can give moments to a compound with one d electron that really has none, as it does the metal SrVO₃, and VO₂, whose ions really pair."], "caution": "The crystal's structure or ground state is in some doubt; see the notes after the results.", "structure": {"cell": {"a": 5.066, "b": 5.217, "c": 7.421, "alpha": 88.02, "beta": 89.57, "gamma": 88.63}, "sites": [["V", "1a", 0, 0, 0], ["V", "1a", 0.06, 0.9926, 0.4949], ["V", "1a", 0.4739, 0.5205, 0.9287], ["V", "1a", 0.5554, 0.4859, 0.4284], ["O", "1a", 0.108, 0.0105, 0.7086], ["O", "1a", 0.2279, 0.7099, 0.0043], ["O", "1a", 0.2966, 0.7966, 0.4259], ["O", "1a", 0.4189, 0.5094, 0.717], ["O", "1a", 0.6155, 0.5078, 0.2156], ["O", "1a", 0.7329, 0.2344, 0.4998], ["O", "1a", 0.9286, 0.0111, 0.2105], ["F", "1a", 0.2284, 0.3045, 0.4149], ["F", "1a", 0.3212, 0.2081, 0.0077], ["F", "1a", 0.7167, 0.7982, 0.911], ["F", "1a", 0.797, 0.7319, 0.5123], ["F", "1a", 0.8055, 0.3057, 0.917]], "relaxed_in": "r²SCAN+U (U = 1 eV on V)", "starting_structure": "a calculated one from the Materials Project"}, "values": {"band_gap_eV": 2.58, "gap_type": "indirect", "least_direct_gap_eV": 2.68, "sizes_of_the_largest_moments_within_atomic_spheres_μB": {"V": 0.7, "O": 0.11}}, "ground_state": {"method": "r²SCAN+U", "program": "dft", "energy_above_hull_meV_per_atom": 41, "band_gap_eV": 1.2, "magnetic_order": "antiferromagnetic"}, "notes_on_the_results": {"notes": ["The remaining notes are on the crystal's structure and ground state.", "Another structure of this formula, one from the Materials Project in space group P1 too but with its atoms arranged differently, lies 30 meV per atom below the crystal."]}, "run_times": {"this_property": ["HSE06 single point with band energies (32 atoms, 16 k-points, bands at 2 k-points, spin-polarised): 2.1 min on 16 vCPUs (Intel Xeon)."]}}